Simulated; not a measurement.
{"formula": "Ba2HoNbO6", "space_group": "Fm-3m", "property": "band gap", "method": {"name": "HSE06, without phonons or spin–orbit coupling", "program": "our DFT code", "known_error": "In our tests on 35 oxides of early transition metals to which it gave over 4 eV, HSE06's gap was always wider than the measured one, mostly an edge of absorption, by 1.0 eV on average."}, "notes": ["Real 4f levels can lie within the gap, and absorb light below it.", "The remaining notes are on the crystal's structure and ground state.", "Ho is calculated as trivalent, with its 4f electrons held in the core, so their moment and levels are left out. Its PAW file is pslibrary's, regenerated with an added f projector that was set by agreement with VASP."], "structure": {"cell": {"a": 8.438}, "sites": [["Ba", "8c", 0.25, 0.25, 0.25], ["Ho", "4a", 0, 0, 0], ["Nb", "4b", 0.5, 0.5, 0.5], ["O", "24e", 0.2634, 0, 0]], "relaxed_in": "r²SCAN", "starting_structure": "a calculated one from the Materials Project"}, "values": {"band_gap_eV": 4.49, "gap_type": "direct", "valence_top_at": "Γ", "conduction_bottom_at": "Γ", "least_direct_gap_eV": 4.49}, "ground_state": {"method": "r²SCAN", "program": "our DFT code", "energy_above_hull_meV_per_atom": 0, "band_gap_eV": 3.53, "magnetic_order_without_4f_moments": "none"}, "run_times": {"this_property": ["Our DFT code, HSE06 single point (10 atoms, 4×4×4 k-mesh): 9 s on 16 vCPUs (AMD EPYC)."]}}